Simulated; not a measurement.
{"formula": "YAgOS", "space_group": "Pcca", "property": "orbital make-up of the electronic states", "method": {"name": "r²SCAN, with Löwdin's projections of the states", "program": "our DFT code", "known_error": "In our tests on 61 crystals, our DFT code and VASP agreed within 0.05 eV on a centre and 1 point on a share nine times in ten, but another choice of orbitals often changes a share by 10 to 60% of itself, and typically moves a centre by 0.1 eV, or by 0.3 for an early metal's d and 0.7 for a metal's p."}, "notes": ["Our DFT code projects the states on free atoms' orbitals, made orthogonal by Löwdin's method, and our own script averages over energy, so counts and shares are approximate.", "A shell's centre is the mean energy of the middle 80% of its filled states, over all its element's atoms, and its marks are the means around their 10% and 90% points. Its count includes its share of the bonds, so a formally empty shell has one too.", "What a shell has below the lowest energy that is counted, as in the 2s bands of N, O and F, is left out, so its count can be short.", "Energies are from the valence-band top, and states are counted down to −12 eV. A shell may have gaps between its marks, so its centre is a mean and needn't be a level. Weight in a distant band can pull a mark far out, and the centre too.", "The shares of the highest filled and the lowest empty state are means over any states that are degenerate with them. Those within 0.3 eV can differ, since a flatter band nearby can outweigh that state.", "The d shell of Y is wide enough to take in part of the neighbours' states, so its weight in the filled states can be too high.", "The remaining notes are on the crystal's structure and ground state.", "r²SCAN puts Cu's and Ag's filled d levels too high, so such a compound's gap is typically 0.6 to 1.1 eV too narrow, and can close."], "caution": "Some of these results are doubtful; see the notes after them.", "values": {"filled_shells": {"Ag 4d": {"electrons_per_atom": 9.8, "centre_eV": -3.68, "lower_mark_eV": -4.9, "upper_mark_eV": -1.9}, "Y 4d": {"electrons_per_atom": 1.3, "centre_eV": -3.11, "lower_mark_eV": -4.5, "upper_mark_eV": -1.2}, "O 2p": {"electrons_per_atom": 4.9, "centre_eV": -2.75, "lower_mark_eV": -4.0, "upper_mark_eV": -1.4}, "S 3p": {"electrons_per_atom": 4.9, "centre_eV": -2.08, "lower_mark_eV": -4.7, "upper_mark_eV": -0.3}}, "shares_within_0.3_eV_of_the_valence_band_top_percent": {"S 3p": 62, "Ag 4d": 23, "O 2p": 7, "Y 4d": 3, "the rest": 6}, "shares_within_0.3_eV_of_the_conduction_band_bottom_percent": {"Y 4d": 28, "S 3p": 13, "Ag 4d": 4, "O 2p": 3, "the rest": 53}, "shares_of_the_highest_filled_state_percent": {"S 3p": 58, "Ag 4d": 25, "O 2p": 12, "Y 4d": 2, "the rest": 3}, "shares_of_the_lowest_empty_state_percent": {"S 3p": 26, "Ag 4d": 11, "Y 4d": 1, "the rest": 63}}, "structure": {"cell": {"a": 5.407, "b": 9.302, "c": 5.518}, "sites": [["Ag", "4d", 0.25, 0, 0.1329], ["Y", "4c", 0, 0.3796, 0.25], ["O", "4e", 0.25, 0.5, 0.001], ["S", "4c", 0, 0.787, 0.25]], "relaxed_in": "r²SCAN", "starting_structure": "a calculated one from the Open Quantum Materials Database"}, "ground_state": {"method": "r²SCAN", "program": "our DFT code", "energy_above_hull_meV_per_atom": 52, "magnetic_order": "none"}, "notes_on_the_results": {"notes": ["The rest of the states lies in shells that aren't named, such as most elements' outer s, or in no orbital, as between the atoms. At the conduction-band bottom it is so large that the named shells are a poor description. Most metals' empty p shells aren't projected on, so their neighbours' counts and shares take in part of that weight."]}, "run_times": {"this_property": ["Our DFT code, r²SCAN single point with density of states (16 atoms, 75 k-points, 600-point k-mesh for the density of states): 22 s on 16 vCPUs (AMD EPYC)."]}}